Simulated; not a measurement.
{"formula": "La2MnSbO7", "space_group": "Imma", "property": "refractive index and optical absorption", "method": {"name": "r²SCAN+U by independent particles, moved to HSE06's gap, without excitons, local fields, phonons or spin–orbit coupling", "program": "dft", "known_error": "We have no test on magnets, and in our tests on 54 other crystals with direct gaps over 1.2 eV, it missed the refractive index measured below the gap by 3% on average."}, "notes": ["HSE06 can hold up moments and open a false gap in a compound that is really a metal, as many with one d electron or a mixed valence are.", "The onsets share the error of HSE06's gap. In our tests on 44 magnetic insulators of 3d metals, HSE06 missed the measured gap, mostly an edge of absorption, by 0.7 eV on average, and was usually too wide.", "The remaining notes are on the crystal's structure and ground state.", "In our tests on oxides, the gap in r²SCAN with a U missed measured ones by 0.5 eV on average, and was about as often too wide as too narrow.", "r²SCAN+U can choose the wrong magnetic order, or give one to a crystal that really has none."], "caution": "Some of these results are doubtful; see the notes after them.", "values": {"refractive_index_at_long_wavelengths": 2.07, "electronic_permittivity": 4.29, "refractive_index_at_589_nm": 2.19, "refractive_index_at_589_nm_by_polarisation": {"along a": 2.27, "along b": 2.12, "along c": 2.16}, "birefringence_at_long_wavelengths": 0.144, "birefringence_at_589_nm": 0.146, "abbe_number": null, "onset_of_direct_absorption_at_1_per_μm_eV": 2.25, "onset_above_band_gap_eV": 0.75, "onset_of_direct_absorption_at_10_per_μm_eV": 3.41, "direct_absorption_at_589_nm_per_μm": 0.54, "efficiency_of_an_ideal_solar_cell_0.5_μm_thick_by_direct_absorption_percent": 10.5}, "structure": {"cell": {"a": 7.314, "b": 7.611, "c": 10.661}, "sites": [["La", "4a", 0, 0, 0], ["La", "4c", 0.25, 0.25, 0.25], ["Mn", "4d", 0.25, 0.25, 0.75], ["Sb", "4b", 0, 0, 0.5], ["O", "4e", 0, 0.25, 0.1223], ["O", "4e", 0, 0.25, 0.4304], ["O", "4e", 0, 0.25, 0.822], ["O", "16j", 0.1986, 0.0387, 0.6237]], "relaxed_in": "r²SCAN+U (U = 1.7 eV on Mn)", "starting_structure": "a guess, made by putting other elements into another crystal's structure, and relaxing or resizing it with learned potentials"}, "ground_state": {"method": "r²SCAN+U", "program": "dft", "energy_above_hull_meV_per_atom": 28, "magnetic_order": "ferromagnetic", "kind_of_order_is_decided_in_this_method": false}, "notes_on_the_results": {"notes": ["Every transition is moved up by 1.29 eV, which makes the least direct gap 1.49 eV, as in HSE06. That is also its band gap.", "The transition across r²SCAN+U's least direct gap, at Γ, is forbidden or nearly so: its Kane energy 2|p|²/m is under 0.01 eV. No transition at that point up to 3.0 eV higher has a mean Kane energy of 1 eV.", "Direct absorption that is under 1 per μm, but can still matter in a thick piece, begins at the least direct gap of 1.49 eV.", "Some polarisation reaches 1 per μm at 2.09 eV, and at 3.04 eV all of them do, a spread of 0.95 eV. By axis, it is first reached at 3.04 eV along a, 2.09 eV along b and 2.19 eV along c. In between, the strongest absorption falls back to 1.4 per μm, at 2.22 eV.", "Up to 8 eV, the mean ε₂, smoothed by 0.1 eV, has a peak of 1.9 at 3.5 eV.", "Light of 589 nm lies above the direct gap, so the index there is the real part of a complex one, which we haven't tested and which can change fast with the wavelength. The mean index rises by 0.0244 from 656 to 486 nm, for an Abbe number of 48.5, which doesn't count, since the crystal absorbs at or near those wavelengths.", "Sunlight (AM1.5G) offers 29.2 mA/cm² above the band gap of 1.49 eV, of which a film 500 nm thick on a mirror, with no reflection at its front, absorbs 9.8. With only the radiative loss of a perfect absorber with that gap, a film's efficiency would be 10.5%. That is as uncertain as the absorption near the edge.", "The shift exceeds the gap that it corrects, so the strength of the absorption near the edge is uncertain. Where that absorption is strong, the index is uncertain too, even at long wavelengths. In a magnet one shift for all transitions is crude, and those within an ion's own shell, which colour many such crystals, are missing. If p, d or f levels of Sb form a band edge, spin–orbit coupling mixes them, which can brighten a weak or forbidden transition, though not one that parity forbids, and can shrink the spread between polarisations. r²SCAN+U misplaces the f levels of La, so the transitions from or to them are unreliable.", "The remaining notes are on the crystal's structure and ground state.", "The magnetic order is undecided, since the lowest states are too close to rank with confidence.", "The gap depends on the order: in r²SCAN+U and on the same k-points, another state, with opposed spins and no net moment, has a gap that is 0.33 eV wider."]}, "run_times": {"this_property": ["HSE06 single point with band energies (22 atoms, 3×3×3 k-mesh, bands at 6 k-points, spin-polarised): 49 s on 16 vCPUs (AMD EPYC).", "r²SCAN+U single point with independent-particle optics (22 atoms, 128 k-points, 221 bands, k·p interpolation between the k-points, spin-polarised): 85 s on 16 vCPUs (AMD EPYC).", "r²SCAN+U single point with independent-particle optics (22 atoms, 128 k-points, 1 k-point for the optics, 84 empty bands, spin-polarised): 53 s on 16 vCPUs (AMD EPYC).", "Together these used 50 vCPU-minutes."]}}